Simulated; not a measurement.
{"formula": "Rb3Ag2MnBr8", "space_group": "P-3m1", "property": "relaxed structure and formation energy", "method": {"name": "r²SCAN+U+rVV10 (U = 1.7 eV on Mn)", "program": "dft", "known_error": "On oxides and halides with a U in our tests, it missed measured formation enthalpies by 0.03 eV per atom and volumes by 2% on average. Its competing phases and elements may have used any of our builds. Put on one zero, their energies agreed within 0.13 meV per atom in nine of ten, but about one magnetic run in fifty ended in another state."}, "notes": ["A learned potential took the relaxation's first steps, and DFT finished it. No distortion of lower symmetry was looked for, except any that an order of spins or orbitals brings, so the crystal may be unstable against one.", "The hull is built from a list of measured and predicted phases of these elements, in the same method. Most of those were relaxed by a learned potential and then loosely by DFT, which in a few left the potential's cell as it was.", "The energies of the metals with a U, and of O₂, F₂ and Cl₂, each have a shift that is fitted to measured formation enthalpies.", "The states at the Fermi level are averaged over about 0.1 eV.", "A label such as Rb1 counts that element's sites, in the structure's order.", "The formation energy is relative to bcc Rb, fcc Ag, Mn's fitted energy and solid Br₂.", "Our list of phases has no other structure of this formula, so none was compared.", "r²SCAN+U+rVV10 can choose the wrong magnetic order, or give one to a crystal that really has none."], "caution": "Some of these results are doubtful; see the notes after them.", "structure": {"cell": {"a": 7.325, "c": 9.997}, "sites": [["Rb", "1a", 0, 0, 0], ["Rb", "2d", "1/3", "2/3", 0.3886], ["Ag", "2d", "1/3", "2/3", 0.8177], ["Mn", "1b", 0, 0, 0.5], ["Br", "2d", "1/3", "2/3", 0.0668], ["Br", "6i", 0.1618, 0.8382, 0.6598]], "relaxed_in": "r²SCAN+U+rVV10 (U = 1.7 eV on Mn)", "before_relaxation": {"source": "a calculated one from the Alexandria database", "space_group": "P-3m1", "cell": {"a": 7.528, "c": 10.179}, "sites": [["Rb", "1a", 0, 0, 0], ["Rb", "2d", "1/3", "2/3", 0.3782], ["Ag", "2d", "1/3", "2/3", 0.8049], ["Mn", "1b", 0, 0, 0.5], ["Br", "2d", "1/3", "2/3", 0.0527], ["Br", "6i", 0.1593, 0.8407, 0.6517]]}}, "values": {"formation_energy_eV_per_atom": -1.199, "energy_above_hull_meV_per_atom": 89, "band_gap_eV": 0.0, "states_at_fermi_level_per_eV_per_atom": 0.13, "unenhanced_sommerfeld_coefficient_mJ_per_K2_per_mol_of_atoms": 0.3, "density_g_per_cm3": 4.17, "volume_Å3_per_atom": 33.18, "magnetic_order": "ferromagnetic", "kind_of_order_is_decided_in_this_method": false, "net_moment_μB_per_formula_unit": 4.0, "dimensions_of_bonding": 3, "is_polar": false, "nearest_neighbours_Å": {"Ag–Br": 2.49, "Mn–Br": 2.6, "Rb–Br": 3.22}, "neighbours": {"Rb1": "12 Br (6 at 3.97 and 6 at 4.28 Å) [RbBr₁₂ icosahedron]", "Rb2": "10 Br (1 at 3.22, 3 at 3.48 and 6 at 3.69 Å)", "Ag": "4 Br (1 at 2.49 and 3 at 2.69 Å) [AgBr₄, with angles of 89 and 126°]", "Mn": "6 Br at 2.60 Å [MnBr₆ octahedron, angles 86 to 94°]", "Br1": "1 Ag at 2.49 Å and 4 Rb (1 at 3.22 and 3 at 4.28 Å)", "Br2": "1 Mn at 2.60 Å, 1 Ag at 2.69 Å (Mn–Br–Ag 178°) and 4 Rb (1 at 3.48, 2 at 3.69 and 1 at 3.97 Å)"}, "lowest_mixture_of_other_formulas": [{"formula": "RbAgBr3", "space_group": "Pm-3m", "share_of_atoms": 0.357, "formation_energy_eV_per_atom": -1.045, "structure_is_by_analogy": true}, {"formula": "RbMnBr3", "space_group": "Pnma", "share_of_atoms": 0.357, "formation_energy_eV_per_atom": -1.585, "structure_is_by_analogy": true}, {"formula": "Rb2AgBr3", "space_group": "Pnma", "share_of_atoms": 0.214, "formation_energy_eV_per_atom": -1.481, "structure_is_from": "the Materials Project"}, {"formula": "AgBr", "space_group": "Fm-3m", "share_of_atoms": 0.071, "formation_energy_eV_per_atom": -0.436, "structure_is_from": "the Materials Project"}], "energy_above_that_mixture_meV_per_atom": 89}, "notes_on_the_results": {"notes": ["Through its 4 Br, Ag shares corners with 3 Mn. Through its 6 Br, Mn shares corners with 6 Ag. That count leaves out Rb.", "The magnetic order is undecided, since the lowest states are too close to rank with confidence.", "The Mn ions lie on a symmetry axis and, by a rough count from the net moment, may have their d level partly filled. Uniform strains that split it led to no clearly lower state, but no run started from a Jahn–Teller distortion that alternates from ion to ion. So r²SCAN+U+rVV10 could have missed a gap that needs such a distortion, or an order of the orbitals or charges.", "Occupations of the d shells' natural orbitals, out of 1 for each spin, with U = 1.7 eV on Mn: Mn, majority 1.00 × 3, 0.93 × 2 and minority 0.14 × 2, 0.04 × 3.", "The electrons with a U may settle in several states, and this is the lowest that a search found in this cell.", "Its Fermi level lies about 0.3 eV below a gap of about 2.6 eV, with 1 hole between them for every 14 atoms.", "The crystal comes out as a metal with its U, which suits insulators: a U favours moments, and an order of charges or orbitals that would open a gap can be missed."]}, "run_times": {"relaxation_and_ground_state": ["The learned potential PET-OMat, first guess at the structure, which DFT may not use (14 atoms): 9 s on 4 vCPUs (Intel Xeon).", "r²SCAN+U+rVV10 single point, 5 runs (14 atoms, spin-polarised): from 23 s (18 k-points, light settings) to 32 s (18 k-points) on 4 vCPUs (Intel Xeon), summing to 2.2 min.", "r²SCAN+U+rVV10 single point, 10 runs (spin-polarised, light settings): from 5 s (14 atoms, 72 k-points) to 3.2 min (56 atoms, 48 k-points) on 16 vCPUs, summing to 4.8 min.", "r²SCAN+U+rVV10 search for the lowest filling of the orbitals, 2 runs (14 atoms, 9 k-points, spin-polarised, light settings): 41 to 44 s each on 4 vCPUs (Intel Xeon).", "r²SCAN+U+rVV10 relaxation, 4 runs (spin-polarised): from 12 s (14 atoms, 288 k-points, 2 steps) to 65 s (28 atoms, 144 k-points, 2 steps) on 16 vCPUs, summing to 2.6 min.", "r²SCAN+U+rVV10 single point with band energies, 3 runs (14 atoms, 288 k-points, spin-polarised): from 11 s (bands at 20 k-points) to 40 s (bands at 22 k-points) on 16 vCPUs, summing to 90 s.", "Together these used 2.6 vCPU-hours."]}}